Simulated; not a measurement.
{"material": "P6₃/mcm Ti₅Si₃(10-10) on I-4 Ti₃Ge(110)", "family": "joints between two conductors", "design": {"substrate": "Ti3Ge", "film": "Ti5Si3", "fit": 1}, "method": "One abrupt interface between two stoichiometric slabs in vacuum, at 0 K, with the film strained to the substrate. Indices are on the axes of each space group's standard setting. Each crystal was relaxed beforehand in r²SCAN+rVV10 in VASP. The learned potential PET-MAD ranked its faces and endings, and with D3 chose the arrangement, and but for magnetic metals and some other magnets set the film's thinning and inner displacements and each slab's far face, which DFT holds as they are. r²SCAN+rVV10 in our DFT code (PAW, 480 eV, dipole correction) relaxed up to 6 Å on each side of the interface, and the same atoms of each slab alone, for up to three pairs of endings. The values are those of the pair with the highest work of separation less the cost of its two cuts, which is the potential's less what the bare slabs gain in DFT.", "check_against_measurements": {"summary": "The works were compared with published values for 30 pairs. The 6 pairs of solid elements, whose values rest on estimated surface energies, were 0.27 J/m² off (root mean square), but the 24 of a metal on a carbide, nitride or boride, mostly measured as liquid drops and then raised by 28% (the median by which the solid metals' calculated surface energies exceed their liquids' measured surface tensions), were 1.3 J/m² too high on average, and their differences hardly beat predicting none (1.15 against 1.26 J/m²). The work functions of 41 faces, nearly all of elements, were 0.31 eV off, and 0.11 eV too low on average. Works between other compounds, and the distance, are unchecked. About a fifth of the library was added after this comparison: most of its magnets, ordered alloys and semimetals, every crystal of over 24 atoms, and those with Pr, Nd or a noble gas.", "properties": {"work of separation": {"bar": "missed, with an error in a change of 1.18 J/m², against a bar of 0.45 and 1.44 for predicting no change", "least_change_taken_as_resolved": "1.45 J/m²"}, "contact potential": {"bar": "missed, with an error in a change of 0.41 eV, against a bar of 0.30 and 0.82 for predicting no change", "least_change_taken_as_resolved": "0.45 eV"}}}, "warnings": ["Nothing tests how far the two crystals would react in time, or whether this interface could be grown. Other faces, endings or oxygen contents can give very different values."], "substrate": {"formula": "Ti3Ge", "space_group": "I-4", "lattice_lengths_A": [10.184, 10.184, 5.129], "face": "(110)", "cells_in_the_ending": 1, "outer_planes_before_relaxing": "Ti₂, TiGe at 0.5 Å, Ge at 1.1 Å, Ti at 1.5 Å", "on_the_relaxed_bare_face": "each element's outermost atom lies at a depth of 0.0 Å for Ti and 0.1 Å for Ge", "bare_work_function_eV": 3.74}, "film": {"formula": "Ti5Si3", "space_group": "P6_3/mcm", "lattice_lengths_A": [7.44, 7.44, 5.104], "face": "(10-10)", "cells_in_the_ending": 1, "outer_planes_before_relaxing": "Ti₂, Ti₂ at 0.5 Å, Si₂ at 0.9 Å, Si₂ at 2.3 Å", "on_the_relaxed_bare_face": "each element's outermost atom lies at a depth of 0.0 Å for Ti and 0.7 Å for Si", "note": "The lattice lengths are the unstrained crystal's, and the bare levels the strained film's.", "bare_work_function_eV": 3.82}, "fit": "2 cells of Ti₅Si₃(10-10) on 2 of Ti₃Ge(110), with [0001] along [001], in 73.9 Å² and 128 atoms; the film is strained by +0.5% and −3.2% in the plane and +1.3% along its normal", "values": {"work_of_separation_J_per_m2": 3.87, "shortest_distance_across_A": 2.55, "contact_potential_eV": 0.08}, "standard_errors": {}, "definitions": {"work_of_separation_J_per_m2": "The energy to part the interface into two relaxed slabs, with the film still strained.", "shortest_distance_across_A": "The shortest distance between an atom of the substrate and one of the film.", "contact_potential_eV": "The film's work function less the substrate's, on the bare faces that join."}, "search": ["the learned potential PET-MAD, with D3's dispersion, relaxed 30 placings of 3 pairs of endings, and has a work of separation of 4.18 J/m² for this one", "Ti₃Ge ends, before relaxing and in one cell of its face, in Ti₂, TiGe at 0.5 Å, Ge at 1.1 Å, Ti at 1.5 Å", "Ti₅Si₃ ends, before relaxing and in one cell of its face, in Ti₂, Ti₂ at 0.5 Å, Si₂ at 0.9 Å, Si₂ at 2.3 Å"], "other_endings": ["in the same DFT with Ti₅Si₃ ending in Si₂, Ti₂ at 0.4 Å, Ti₂ at 0.9 Å, Ti₂Si₂ at 2.5 Å, which ranks 0.57 J/m² behind: contact potential +0.94 eV and work of separation 3.25 J/m², with a bare work function of 4.68 eV for Ti₅Si₃ and Si–Ti nearest across (its joined cell's furthest atom, of Ti, moved 0.57 Å)", "in the same DFT with Ti₅Si₃ ending in Ti₂Si₂, Ti₂ at 1.6 Å, Ti₂ at 2.1 Å, Si₂ at 2.5 Å, which ranks 0.66 J/m² behind: contact potential +0.26 eV and work of separation 3.22 J/m², with a bare work function of 4.00 eV for Ti₅Si₃ and Si–Ti nearest across (its joined cell's furthest atom, of Ge, moved 1.01 Å)"], "bonding": "shortest distance across 2.55 Å (Si–Ti, the film's atom first); contacts within 1.17 times their covalent radii and 0.7 Å of both atoms' shortest: Si–Ti 5.4 per nm² at 2.55–2.75 Å, Ti–Ti 24.4 per nm² at 2.56–3.37 Å, Ti–Ge 10.8 per nm² at 2.62–3.21 Å", "structure": {"cell_A": [[5.129, 0.0, 0.0], [0.0, 14.403, 0.0], [0.0, 0.0, 40.32]], "symbols": "Ti Ti Ge Ti Ge Ti Ti Ti Ti Ti Ti Ge Ti Ge Ti Ti Ti Ti Ge Ti Ge Ti Ti Ti Ti Ti Ti Ge Ti Ge Ti Ti Ti Ti Ge Ti Ge Ti Ti Ti Ti Ti Ti Ge Ti Ge Ti Ti Ti Ti Ge Ti Ge Ti Ti Ti Ti Ti Ti Ge Ti Ge Ti Ti Ti Ti Si Si Ti Ti Ti Ti Si Si Si Si Ti Ti Ti Ti Ti Ti Si Si Ti Ti Ti Ti Si Si Si Si Ti Ti Ti Ti Ti Ti Si Si Ti Ti Ti Ti Si Si Si Si Ti Ti Ti Ti Ti Ti Si Si Ti Ti Ti Ti Si Si Si Si Ti Ti Ti Ti", "substrate_atoms": 64, "positions_from_the_learned_potential_A": [[0.07, 3.87, 7.36], [3.9, 1.28, 7.42], [1.36, 1.72, 7.49], [3.83, 6.36, 7.86], [1.25, 5.99, 8.1], [2.81, 3.74, 8.68], [2.59, 0.74, 9.77], [4.93, 2.24, 9.83], [4.95, 4.98, 10.18], [2.61, 6.48, 10.28], [2.76, 3.43, 11.41], [1.16, 1.25, 11.85], [3.75, 0.84, 12.39], [1.4, 5.44, 12.39], [3.94, 5.96, 12.79], [5.09, 3.37, 12.91], [2.53, 3.84, 14.34], [1.38, 1.24, 14.46], [3.97, 1.77, 14.86], [1.19, 6.37, 14.87], [3.74, 5.94, 15.42], [0.22, 3.75, 15.97], [0.12, 0.7, 17.0], [2.46, 2.24, 17.1], [2.45, 4.99, 17.52], [0.04, 6.42, 17.53], [0.46, 3.47, 18.84], [3.93, 1.22, 19.07], [1.44, 0.57, 19.84], [4.12, 5.68, 19.88], [1.54, 6.21, 19.99], [3.0, 3.4, 20.01], [2.63, 11.07, 7.36], [1.33, 8.48, 7.42], [3.93, 8.92, 7.49], [1.26, 13.56, 7.86], [3.81, 13.2, 8.1], [0.24, 10.94, 8.68], [0.03, 7.94, 9.77], [2.37, 9.45, 9.83], [2.38, 12.18, 10.18], [0.04, 13.68, 10.28], [0.19, 10.63, 11.41], [3.72, 8.45, 11.85], [1.19, 8.04, 12.39], [3.97, 12.64, 12.39], [1.38, 13.16, 12.79], [2.53, 10.57, 12.91], [5.09, 11.04, 14.34], [3.94, 8.44, 14.46], [1.4, 8.97, 14.86], [3.75, 13.57, 14.87], [1.15, 13.18, 15.37], [2.71, 11.01, 15.76], [2.47, 7.88, 16.95], [4.86, 9.42, 16.93], [4.95, 12.12, 17.31], [2.53, 13.66, 17.49], [2.52, 10.55, 18.26], [0.93, 8.6, 19.08], [3.5, 8.16, 19.21], [1.43, 12.32, 19.7], [4.01, 13.18, 19.65], [4.56, 10.57, 19.97], [1.55, 14.29, 32.81], [4.12, 10.59, 32.81], [1.55, 11.69, 32.96], [4.11, 13.19, 32.96], [1.55, 9.77, 31.33], [4.11, 0.7, 31.34], [2.83, 12.44, 30.79], [0.27, 12.44, 30.79], [4.11, 10.23, 30.36], [1.55, 0.25, 30.37], [1.55, 11.03, 28.99], [4.11, 13.84, 28.99], [2.83, 8.84, 28.57], [0.27, 8.84, 28.57], [4.12, 11.52, 28.08], [1.55, 13.36, 28.08], [1.58, 10.75, 26.41], [4.09, 14.13, 26.44], [1.51, 0.86, 26.44], [4.13, 9.6, 26.42], [1.53, 13.35, 24.79], [4.16, 11.51, 24.78], [2.78, 1.61, 24.35], [0.22, 1.65, 24.3], [4.1, 13.84, 23.89], [1.6, 11.03, 23.81], [1.52, 0.27, 22.48], [4.21, 10.24, 22.47], [2.87, 12.47, 22.03], [0.27, 12.49, 22.06], [4.06, 0.76, 21.63], [1.76, 9.77, 21.42], [1.55, 7.09, 32.81], [4.12, 3.39, 32.81], [1.55, 4.49, 32.96], [4.11, 5.99, 32.96], [1.55, 2.57, 31.33], [4.11, 7.91, 31.34], [2.83, 5.24, 30.79], [0.27, 5.24, 30.79], [4.11, 3.03, 30.36], [1.55, 7.45, 30.37], [1.55, 3.83, 28.99], [4.11, 6.64, 28.99], [2.83, 1.64, 28.57], [0.27, 1.64, 28.57], [4.12, 4.31, 28.08], [1.55, 6.16, 28.08], [1.53, 3.5, 26.49], [4.14, 6.97, 26.46], [1.58, 8.11, 26.43], [4.1, 2.38, 26.45], [1.6, 6.18, 24.85], [4.09, 4.32, 24.87], [2.89, 8.82, 24.24], [0.33, 8.85, 24.27], [4.2, 6.64, 23.96], [1.54, 3.84, 24.02], [1.58, 7.42, 22.44], [3.91, 3.04, 22.56], [2.82, 5.26, 22.28], [0.26, 5.16, 22.17], [4.23, 7.82, 21.65], [1.31, 2.64, 21.76]], "relaxed_positions_A": [[0.07, 3.87, 7.36], [3.9, 1.28, 7.42], [1.36, 1.72, 7.49], [3.83, 6.36, 7.86], [1.25, 5.99, 8.1], [2.81, 3.74, 8.68], [2.59, 0.74, 9.77], [4.93, 2.24, 9.83], [4.95, 4.98, 10.18], [2.61, 6.48, 10.28], [2.76, 3.43, 11.41], [1.16, 1.25, 11.85], [3.75, 0.84, 12.39], [1.4, 5.44, 12.39], [3.94, 5.96, 12.79], [5.09, 3.37, 12.91], [2.53, 3.84, 14.34], [1.38, 1.24, 14.46], [3.97, 1.77, 14.86], [1.19, 6.37, 14.87], [3.74, 5.94, 15.42], [0.24, 3.73, 15.96], [0.12, 0.69, 17.01], [2.47, 2.24, 17.1], [2.44, 5.0, 17.51], [0.04, 6.42, 17.52], [0.45, 3.51, 18.82], [3.95, 1.24, 19.1], [1.44, 0.6, 19.86], [4.1, 5.69, 19.88], [1.51, 6.22, 20.01], [3.0, 3.41, 20.07], [2.63, 11.07, 7.36], [1.33, 8.48, 7.42], [3.93, 8.92, 7.49], [1.26, 13.56, 7.86], [3.81, 13.2, 8.1], [0.24, 10.94, 8.68], [0.03, 7.94, 9.77], [2.37, 9.45, 9.83], [2.38, 12.18, 10.18], [0.04, 13.68, 10.28], [0.19, 10.63, 11.41], [3.72, 8.45, 11.85], [1.19, 8.04, 12.39], [3.97, 12.64, 12.39], [1.38, 13.16, 12.79], [2.53, 10.57, 12.91], [5.09, 11.04, 14.34], [3.94, 8.44, 14.46], [1.4, 8.97, 14.86], [3.75, 13.57, 14.87], [1.16, 13.19, 15.37], [2.72, 11.02, 15.76], [2.51, 7.89, 16.97], [4.9, 9.43, 16.94], [4.92, 12.13, 17.29], [2.55, 13.71, 17.46], [2.56, 10.57, 18.29], [1.0, 8.62, 19.09], [3.57, 8.19, 19.24], [1.38, 12.38, 19.64], [3.98, 13.17, 19.64], [4.56, 10.57, 20.01], [1.53, 14.28, 32.88], [4.1, 10.59, 32.88], [1.54, 11.69, 33.02], [4.09, 13.18, 33.02], [1.53, 9.77, 31.4], [4.09, 0.7, 31.4], [2.81, 12.43, 30.86], [0.25, 12.43, 30.86], [4.1, 10.22, 30.43], [1.53, 0.24, 30.43], [1.53, 11.03, 29.06], [4.1, 13.84, 29.06], [2.81, 8.83, 28.64], [0.25, 8.83, 28.63], [4.1, 11.51, 28.14], [1.53, 13.36, 28.15], [1.55, 10.74, 26.46], [4.06, 14.13, 26.48], [1.47, 0.85, 26.5], [4.1, 9.59, 26.47], [1.52, 13.35, 24.82], [4.14, 11.51, 24.83], [2.76, 1.58, 24.4], [0.2, 1.66, 24.32], [4.09, 13.83, 23.92], [1.57, 11.04, 23.84], [1.5, 0.28, 22.5], [4.2, 10.24, 22.52], [2.84, 12.45, 22.03], [0.25, 12.48, 22.05], [4.03, 0.77, 21.67], [1.76, 9.75, 21.46], [1.53, 7.08, 32.88], [4.1, 3.39, 32.88], [1.54, 4.49, 33.02], [4.09, 5.98, 33.02], [1.53, 2.56, 31.4], [4.09, 7.9, 31.4], [2.81, 5.23, 30.86], [0.25, 5.23, 30.86], [4.1, 3.02, 30.43], [1.53, 7.44, 30.43], [1.53, 3.83, 29.06], [4.1, 6.64, 29.06], [2.81, 1.63, 28.64], [0.25, 1.63, 28.63], [4.1, 4.31, 28.14], [1.53, 6.16, 28.15], [1.52, 3.49, 26.54], [4.13, 6.97, 26.52], [1.57, 8.1, 26.48], [4.1, 2.37, 26.5], [1.59, 6.17, 24.88], [4.11, 4.31, 24.9], [2.86, 8.82, 24.27], [0.3, 8.84, 24.32], [4.2, 6.62, 24.0], [1.58, 3.84, 24.04], [1.51, 7.42, 22.49], [3.83, 3.05, 22.58], [2.81, 5.3, 22.29], [0.23, 5.13, 22.2], [4.17, 7.83, 21.71], [1.25, 2.64, 21.77]], "largest_force_eV_per_A": 0.041}, "run_times": ["structure search with the learned potential PET-MAD and D3 (128 atoms): 312 s on 16 vCPUs (AMD EPYC).", "r²SCAN+rVV10 relaxation of a slab in our DFT code, 7 runs (64 to 128 atoms): 84 to 898 s each on 16 vCPUs (AMD EPYC, Intel Xeon).", "r²SCAN+rVV10 single point of a slab in our DFT code, 7 runs (64 to 128 atoms): 40 to 250 s each on 16 vCPUs (Intel Xeon)."]}